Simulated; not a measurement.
{"formula": "PtO2", "space_group": "Pnnm", "property": "point defect", "of": {"defect": "Cl on O's site"}, "method": {"name": "HSE06 supercell at one k-point, with the atoms held where r²SCAN left them after a search in PBEsol, and corrected for its size", "program": "VASP 6.6.1, with our DFT code for the band gap and the permittivities, and pydefect 0.10.1 for the correction", "known_error": "Twenty donors' levels were 0.13 eV from measured ones on average, but the eight deeper than 0.1 eV were 0.3 off and the worst 1.2."}, "notes": ["Charges from +1 to −1 were calculated, in a supercell of 78 atoms whose images lie 9.6 Å apart. There, at one mean-value k-point, away from Γ, VASP relaxed eight defect structures with PBEsol, and then, with r²SCAN, the best at each charge that the defect held. A relaxation stops, often at its first step in the second functional, once it is predicted to gain under 4 meV more in the first or 8 meV in the second, and that gain is counted. One that runs out of steps may have up to 50 meV left. The size correction (after Kumagai and Oba) uses a static permittivity of 14.7 to 15.2 by axis.", "Only the nearest neighbours are listed, so longer bonds may be left out.", "The remaining notes are on the crystal's structure and ground state.", "The measured crystal that matches it was made under high pressure, and may be only metastable at normal pressure."], "caution": "Some of these results are doubtful; see the notes after them.", "values": {"host_band_gap_eV": 2.04, "stable_charges": [1, 0], "further_charges_may_be_stable": true, "transition_levels": [{"charges": "+1/0", "above_valence_band_eV": null, "below_conduction_band_eV": null}]}, "structure": {"cell": {"a": 4.53, "b": 4.51, "c": 3.147}, "sites": [["Pt", "2a", 0, 0, 0], ["O", "4g", 0.2621, 0.3578, 0]], "relaxed_in": "r²SCAN", "starting_structure": "a measured one from the Crystallography Open Database"}, "ground_state": {"method": "r²SCAN", "program": "our DFT code", "energy_above_hull_meV_per_atom": 0, "magnetic_order": "none"}, "notes_on_the_results": {"notes": ["VASP then ran HSE06 on two of the defect's structures and on the perfect cell, with the atoms held. Those are the states that were stable in r²SCAN or might become so, and the hybrid hasn't tested any other charge. The valence-band top is the perfect cell's highest level, moved by r²SCAN's step from its k-point to the true top, and the gap of 2.0 eV is HSE06's by our DFT code. These values leave out spin–orbit coupling, which hardly changes the ground state's gap.", "A carrier is widely spread in the hybrid. In so small a cell its exchange with itself and the size correction then make its level too deep, so that isn't settled.", "As the Fermi level rises through the gap, the defect's charge goes from +1 to 0. (+1/0) isn't settled, and came out 1.73 eV above the valence-band top and 0.31 eV below the conduction-band bottom. No negative state was found to be stable in the gap.", "Counting from the valence-band top, the study from r²SCAN's energies, in the same gap, has (+1/0) not settled.", "At a charge of +1, it has 3 Pt at 2.18 to 2.21 Å and 1 O at 2.56 Å, where O had 3 Pt at 2.01 Å and 1 O at 2.70 Å. At a charge of 0, with one unpaired electron and 44% of the atoms' spin on four Pt, it has 3 Pt at 2.18 to 2.22 Å and 1 O at 2.56 Å, where O had 3 Pt at 2.01 Å and 1 O at 2.70 Å.", "At a charge of 0 a carrier has a wide orbital, which in so small a cell gains up to 0.16 eV too much by exchange with itself, so it may be bound that much less.", "At a charge of −1 the extra electrons spread widely from each of the search's usual starting structures that settled in PBEsol, whose conduction band lies too low. So four distorted starting structures were relaxed again at a k-point where that band lies 0.13 eV higher. None gave a settled structure with those electrons localised in the gap. A DX centre isn't ruled out.", "The remaining notes are on the crystal's structure and ground state.", "In our tests on compounds of Rh, Ir, Pd, Pt or Au with oxygen or a halogen, so narrow a gap in r²SCAN was typically 45 to 65% narrower than HSE06's, which may itself be too wide."]}, "run_times": {"this_property": ["Our DFT code, r²SCAN single point (6 atoms, 175 k-points): 6 s on 4 vCPUs (AMD EPYC).", "Our DFT code, HSE06 single point with band energies (6 atoms, 250 k-points, bands at 10 k-points): 53 s on 16 vCPUs (AMD EPYC).", "Our DFT code, r²SCAN single point with band energies (6 atoms, 441 k-points, bands at 4 k-points): 6 s on 4 vCPUs (AMD EPYC).", "Our DFT code, r²SCAN DFPT Γ-point phonons, permittivity and Born charges with their ground state (6 atoms, 350 k-points, further k-points of its own for the field's response): 16 s on 16 vCPUs (AMD EPYC).", "pydefect, finite-size charge corrections, 8 runs: 2 to 3 s each on 4 vCPUs, summing to 22 s.", "Its runs, timed or not, include those on the perfect crystal, and the semilocal search for the defect's structures."]}}